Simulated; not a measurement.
{"formula": "CsCoInF6", "space_group": "Imma", "property": "band gap", "method": {"name": "HSE06, without phonons or spin–orbit coupling", "program": "dft", "known_error": "In our tests on 44 magnetic insulators of 3d metals, HSE06 missed the measured gap, mostly an edge of absorption, by 0.7 eV on average, and was usually too wide."}, "notes": ["Excitations within a partly filled d shell can absorb light far below this gap.", "HSE06 with spin–orbit coupling isn't set up here for magnets.", "Spin–orbit coupling, which is left out, may change this gap.", "The remaining notes are on the crystal's structure and ground state.", "r²SCAN+U can choose the wrong magnetic order, or give one to a crystal that really has none."], "structure": {"cell": {"a": 7.476, "b": 7.74, "c": 10.846}, "sites": [["Cs", "4e", 0, 0.25, 0.5926], ["Co", "4c", 0.25, 0.25, 0.25], ["In", "4a", 0, 0, 0], ["F", "4e", 0, 0.25, 0.31], ["F", "4e", 0, 0.25, 0.9215], ["F", "16j", 0.2038, 0.0618, 0.1195]], "relaxed_in": "r²SCAN+U (U = 2.3 eV on Co)", "starting_structure": "a calculated one from the Alexandria database"}, "values": {"band_gap_eV": 3.72, "gap_type": "direct", "valence_top_at": "Γ", "conduction_bottom_at": "Γ", "least_direct_gap_eV": 3.72, "band_gap_with_spin_orbit_eV": null, "sizes_of_the_largest_moments_within_atomic_spheres_μB": {"Co": 2.63}}, "ground_state": {"method": "r²SCAN+U", "program": "dft", "energy_above_hull_meV_per_atom": 0, "band_gap_eV": 2.89, "magnetic_order": "antiferromagnetic"}, "run_times": {"this_property": ["HSE06 single point with band energies (18 atoms, 3×3×3 k-mesh, bands at 4 k-points, spin-polarised): 23 s on 16 vCPUs (AMD EPYC)."]}}